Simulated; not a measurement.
{"formula": "Fe2Pd4Au3", "space_group": "C2/m", "property": "magnetic ground state among collinear orders", "method": {"name": "r²SCAN", "program": "dft", "known_error": "On metals of V to Ni other than oxides and halides in our tests, it told rightly whether a magnet has a net moment or is an antiferromagnet in 82 of 96, made strong magnets' net moments 14% too large on average, and gave moments to 13 of 22 that have no magnetic order. Its competing phases and elements may have used any of our builds. Put on one zero, their energies agreed within 0.13 meV per atom in nine of ten, but about one magnetic run in fifty ended in another state."}, "notes": ["The moments are spins alone, and a site's is that within a sphere whose radius is about 0.4 of its atom's shortest bond.", "A label such as Pd1 counts that element's sites, in the structure's order.", "The values with spin–orbit coupling rest on a further run, with no atom moved and the spins started along c. All the others leave it out.", "Moments that are too large can reverse the polarisation's sign, as they do in iron.", "r²SCAN puts the magnetic metals Cr, Fe and Co too low in energy beside many of their compounds, so one that has been made can seem unstable, most of all where that element is among its competing phases.", "In our tests r²SCAN made most magnetic metals' net moments too large, a few by over half. A weak moment can be several times too large, and even a large one may not be real."], "caution": "Some of these results are doubtful; see the notes after them.", "values": {"magnetic_order": "ferromagnetic", "kind_of_order_is_decided_in_this_method": true, "net_moment_μB_per_formula_unit": 7.48, "magnetisation_T": 0.63, "site_moments_μB": {"Fe": 3.41, "Pd1": 0.22, "Pd2": 0.2, "Au1": 0.04}, "spin_polarisation_at_fermi_level_percent": -55, "with_spin_orbit": {"sizes_of_spin_moments_μB": {"Fe": 3.4, "Pd": 0.21}, "net_spin_moment_μB_per_formula_unit": 7.44}, "without_it_on_the_same_k_points": {"sizes_of_spin_moments_μB": {"Fe": 3.41, "Pd": 0.21}, "net_spin_moment_μB_per_formula_unit": 7.46}, "list_of_orders": [{"order": "parallel spins", "energy_meV_per_magnetic_atom": 0}, {"order": "spins opposed in none of the Fe–Fe pairs at 2.82 Å, 1/5 at 4.81 Å and none at 6.20 Å", "energy_meV_per_magnetic_atom": 8.2}, {"order": "spins opposed in none of the Fe–Fe pairs at 2.82 Å, none at 4.81 Å and all at 6.20 Å", "energy_meV_per_magnetic_atom": 15.5}, {"order": "spins opposed in none of the Fe–Fe pairs at 2.82 Å, 1/5 at 4.81 Å and all at 6.20 Å", "energy_meV_per_magnetic_atom": 20}, {"order": "spins opposed in all of the Fe–Fe pairs at 2.82 Å, 2/5 at 4.81 Å and half at 6.20 Å", "energy_meV_per_magnetic_atom": 140}]}, "structure": {"cell": {"a": 9.218, "b": 2.811, "c": 11.594, "beta": 113.53}, "sites": [["Fe", "4i", 0.4487, 0, 0.7799], ["Pd", "4i", 0.2131, 0, 0.8853], ["Pd", "4i", 0.3163, 0, 0.3242], ["Au", "2a", 0, 0, 0], ["Au", "4i", 0.1026, 0, 0.437]], "relaxed_in": "r²SCAN", "starting_structure": "a calculated one from the Alexandria database"}, "ground_state": {"method": "r²SCAN", "program": "dft", "energy_above_hull_meV_per_atom": 68}, "notes_on_the_results": {"notes": ["By their coarse meshes of k-points, the list's energies can be several meV off.", "The polarisation is averaged over about 0.1 eV, and is negative since it favours the minority spin.", "This is the lowest state found from 15 collinear starts. The list's distances and energies, per Fe, are from rougher runs with fewer k-points, on the structure relaxed from parallel spins. With the two compared states relaxed and with the full k-points, the best other state lies 5.7 meV per Fe higher. The list leaves out further states, from +75 up."]}}